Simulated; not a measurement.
{"formula": "TeSe2", "space_group": "C2", "property": "orbital make-up of the electronic states", "method": {"name": "r²SCAN+rVV10, with Löwdin's projections of the states", "program": "our DFT code", "known_error": "In our tests on 61 crystals, our DFT code and VASP agreed within 0.05 eV on a centre and 1 point on a share nine times in ten, but another choice of orbitals often changes a share by 10 to 60% of itself, and typically moves a centre by 0.1 eV, or by 0.3 for an early metal's d and 0.7 for a metal's p."}, "notes": ["Our DFT code projects the states on free atoms' orbitals, made orthogonal by Löwdin's method, and our own script averages over energy, so counts and shares are approximate.", "A shell's centre is the mean energy of the middle 80% of its filled states, over all its element's atoms, and its marks are the means around their 10% and 90% points. Its count includes its share of the bonds, so a formally empty shell has one too.", "Energies are from the valence-band top, and states are counted down to −17 eV. A shell may have gaps between its marks, so its centre is a mean and needn't be a level. Weight in a distant band can pull a mark far out, and the centre too.", "The shares of the highest filled and the lowest empty state are means over any states that are degenerate with them. Those within 0.3 eV can differ, since a flatter band nearby can outweigh that state.", "The rest of the states lies in shells that aren't named, such as most elements' outer s, or in no orbital, as between the atoms.", "These states are calculated without spin–orbit coupling, which would split Se 4p and Te 5p.", "The remaining notes are on the crystal's structure and ground state.", "Without spin–orbit coupling, a narrow gap in r²SCAN+rVV10 of a compound of Sb, Te, Hg or Tl can be too wide as well as too narrow."], "structure": {"cell": {"a": 7.601, "b": 4.257, "c": 5.345, "beta": 91.11}, "sites": [["Te", "2a", 0, 0, 0], ["Se", "4c", 0.1157, 0.6172, 0.6599]], "relaxed_in": "r²SCAN+rVV10", "starting_structure": "a calculated one from the Alexandria database"}, "values": {"filled_shells": {"Te 5s": {"electrons_per_atom": 1.9, "centre_eV": -11.08, "lower_mark_eV": -14.2, "upper_mark_eV": -5.9}, "Te 5p": {"electrons_per_atom": 3.8, "centre_eV": -3.05, "lower_mark_eV": -7.2, "upper_mark_eV": -0.8}, "Se 4p": {"electrons_per_atom": 4.2, "centre_eV": -3.3, "lower_mark_eV": -6.9, "upper_mark_eV": -1.0}}, "shares_within_0.3_eV_of_the_valence_band_top_percent": {"Se 4p": 63, "Te 5p": 30, "Te 5s": 3, "the rest": 5}, "shares_within_0.3_eV_of_the_conduction_band_bottom_percent": {"Se 4p": 53, "Te 5p": 34, "Te 5s": 2, "the rest": 11}, "shares_of_the_highest_filled_state_percent": {"Se 4p": 80, "Te 5p": 11, "Te 5s": 6, "the rest": 3}, "shares_of_the_lowest_empty_state_percent": {"Se 4p": 53, "Te 5p": 32, "Te 5s": 3, "the rest": 13}}, "ground_state": {"method": "r²SCAN+rVV10", "program": "our DFT code", "energy_above_hull_meV_per_atom": 0, "magnetic_order": "none"}, "notes_on_the_results": {"notes": ["The remaining notes are on the crystal's structure and ground state.", "The crystal's relaxation began in space group P1 with 6 atoms in the primitive cell, and ended within 0.03 Å of the higher symmetry of space group C2."]}, "run_times": {"this_property": ["Our DFT code, r²SCAN+rVV10 single point with density of states (3 atoms, 245 k-points, 2,475-point k-mesh for the density of states): 20 s on 16 vCPUs (AMD EPYC)."]}}